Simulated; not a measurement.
{"formula": "Tl2CdSnS4", "space_group": "I-42m", "property": "Mössbauer parameters", "of": {"nucleus": "119Sn"}, "method": {"name": "r²SCAN+rVV10", "program": "dft", "known_error": "In our tests its isomer shifts missed 27 measured ones by 0.12 mm/s on average, and its splittings were typically a quarter off, and too large for tin(II)."}, "notes": ["The parameters are for atoms at rest. Velocities are for the γ ray of 23.87 keV. The splitting has the sign of eQVzz, for the excited level's tabulated quadrupole moment Q of −132 mb (Stone, IAEA, INDC(NDS)-0833, 2021).", "The isomer shift is against CaSnO₃ or SnO₂, from the density at the nucleus by a straight line that is fitted to the measured shifts of 27 sites. How well it ranks similar crystals hasn't been tested.", "Spin–orbit coupling is left out, which can move the gradients at and beside Tl and Sn. In our tests it moved some heavy elements' by next to nothing, and Bi's in Bi₂Se₃ by over half.", "The remaining notes are on the crystal's structure and ground state.", "Without spin–orbit coupling, a narrow gap in r²SCAN+rVV10 of a compound of Sb, Te, Hg or Tl can be too wide as well as too narrow.", "With spin–orbit coupling a gap in r²SCAN+rVV10 is usually too narrow, so it needn't be nearer the real one than the gap without."], "values": {"sites": {"Sn": {"isomer_shift_mm_per_s": 1.35, "quadrupole_splitting_mm_per_s": 0.3, "Vzz_1e21_V_per_m2": -3.62, "asymmetry": 0, "Vzz_axis": "along c"}}}, "structure": {"cell": {"a": 7.781, "c": 6.697}, "sites": [["Tl", "4c", 0, 0.5, 0], ["Cd", "2a", 0, 0, 0], ["Sn", "2b", 0, 0, 0.5], ["S", "8i", 0.1687, 0.1687, 0.2688]], "relaxed_in": "r²SCAN+rVV10", "starting_structure": "a calculated one, made by putting other elements into a structure from the Materials Project or the Crystallography Open Database and relaxing it with the learned potential PET-OMat"}, "ground_state": {"method": "r²SCAN+rVV10", "program": "dft", "energy_above_hull_meV_per_atom": 7, "magnetic_order": "none"}, "notes_on_the_results": {"notes": ["By Löwdin's projections, Sn's valence shell holds 1.17 s and 1.99 p electrons, of which the p orbital along the axis of Vzz holds 0.69 electrons, and the two across it 0.65 each on average. These counts move charge from anions to cations, so they compare only between sites with like neighbours, and to about 0.03 electron. In our tests an imbalance of under 0.2 electron followed the gradient poorly. In a few test crystals an s electron was worth about +3.6 mm/s of shift, and a p electron −0.4."]}, "run_times": {"this_property": ["r²SCAN+rVV10 single point with electric field gradients (8 atoms, 192 k-points): 25 s on 4 vCPUs (Intel Xeon).", "r²SCAN+rVV10 single point (8 atoms, 192 k-points): 31 s on 4 vCPUs (Intel Xeon).", "Together these used 3.7 vCPU-minutes."]}}